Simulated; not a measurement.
{"formula": "Zn4Se3S", "space_group": "P-43m", "property": "phonon spectrum", "method": {"name": "harmonic phonons by finite displacements in r²SCAN", "program": "The DFT code for the forces and phonopy 4.13 for the interpolation, with our own scripts for the force constants and sums", "known_error": "In our tests of r²SCAN on insulators without moments, the highest optical frequency at Γ, without any longitudinal shift, was typically 1.3% from the measured one (91 crystals) and the entropy at 298 K 1.2% (62), with nine in ten within about 6 and 4%, but one soft polar mode was 30% too low."}, "notes": ["The force constants are from frozen waves at 6 distinct wavevectors, on a superlattice that is at least 19 Å across.", "The LO–TO splitting is from Born charges and ε∞ found by perturbation theory with r²SCAN.", "The optical frequencies at Γ are without the shift of the longitudinal modes.", "The sums over the modes are given whether or not the crystal survives to each temperature, and leave out anharmonicity and thermal expansion.", "An instability between the calculated wavevectors could be missed, as could a weak one to a uniform strain.", "The Debye temperature is that of a Debye spectrum with the same mean frequency, and can lie far from the usual one, which rests on the sound waves.", "The dispersion's lines are in the reciprocal axes of the conventional cell, and run from Γ up to the wave that doubles the primitive cell. A point with * is interpolated, which is least sure for the lowest branches, and can make a real mode imaginary. At ζ = 0 the longitudinal modes have their shift for that direction.", "The remaining notes are on the crystal's structure and ground state.", "The gap in r²SCAN is typically 20 to 30% too narrow, by our tests."], "structure": {"cell": {"a": 5.597}, "sites": [["Zn", "4e", 0.2436, 0.2436, 0.2436], ["Se", "3c", 0, 0.5, 0.5], ["S", "1a", 0, 0, 0]], "relaxed_in": "r²SCAN", "starting_structure": "an ordered model of a disordered alloy, made by putting other elements into a structure from the Materials Project or the Crystallography Open Database and relaxing it with the learned potential PET-OMat"}, "values": {"has_imaginary_modes": false, "highest_frequency_cm-1": 308, "optical_frequencies_at_gamma_cm-1": [75, 75, 75, 78, 78, 78, 200, 204, 204, 204, 204, 204, 210, 210, 210, 214, 214, 214, 284, 284, 284], "highest_longitudinal_frequency_at_gamma_cm-1": 305, "frequencies_at_zone_boundary_cm-1": {"R": [57, 57, 57, 57, 57, 62, 62, 62, 171, 182, 182, 182, 208, 208, 208, 211, 211, 216, 216, 216, 218, 285, 285, 285], "X": [62, 62, 68, 68, 89, 89, 99, 101, 116, 130, 182, 183, 194, 194, 209, 209, 216, 219, 219, 227, 243, 289, 289, 308], "M": [63, 64, 68, 68, 91, 94, 94, 94, 143, 153, 153, 154, 207, 209, 211, 211, 211, 218, 218, 222, 231, 292, 294, 294]}, "dispersion_cm-1": {"(ζ, 0, 0)": {"ζ = 0": [0, 0, 0, 75, 75, 75, 78, 78, 78, 200, 204, 204, 205, 205, 206, 210, 210, 214, 214, 214, 237, 284, 284, 305], "ζ = 1/8*": [20, 20, 31, 75, 75, 78, 80, 80, 82, 190, 199, 201, 202, 202, 210, 210, 214, 215, 215, 215, 238, 285, 285, 305], "ζ = 1/4*": [39, 39, 62, 74, 74, 83, 83, 87, 91, 171, 193, 194, 198, 198, 210, 210, 215, 217, 217, 222, 239, 287, 287, 306], "ζ = 3/8*": [54, 54, 72, 72, 87, 87, 90, 95, 102, 149, 185, 186, 195, 195, 209, 209, 215, 218, 218, 226, 241, 288, 288, 307], "ζ = 1/2": [62, 62, 68, 68, 89, 89, 99, 101, 116, 130, 182, 183, 194, 194, 209, 209, 216, 219, 219, 227, 243, 289, 289, 308]}, "(ζ, ζ, 0)": {"ζ = 0": [0, 0, 0, 75, 75, 75, 78, 78, 78, 200, 204, 204, 205, 205, 206, 210, 210, 214, 214, 214, 237, 284, 284, 305], "ζ = 1/8*": [21, 32, 48, 75, 76, 79, 80, 81, 87, 187, 187, 197, 201, 208, 209, 211, 213, 214, 217, 217, 238, 286, 286, 305], "ζ = 1/4": [39, 57, 75, 78, 82, 84, 86, 92, 101, 166, 167, 185, 200, 208, 209, 211, 212, 218, 220, 220, 237, 289, 290, 303], "ζ = 3/8*": [54, 71, 73, 73, 80, 90, 91, 101, 127, 153, 155, 169, 205, 208, 210, 210, 211, 219, 219, 222, 234, 291, 293, 298], "ζ = 1/2": [63, 64, 68, 68, 91, 94, 94, 94, 143, 153, 153, 154, 207, 209, 211, 211, 211, 218, 218, 222, 231, 292, 294, 294]}, "(ζ, ζ, ζ)": {"ζ = 0": [0, 0, 0, 75, 75, 75, 78, 78, 78, 200, 204, 204, 205, 205, 206, 210, 210, 214, 214, 214, 237, 284, 284, 305], "ζ = 1/8*": [28, 28, 62, 74, 77, 77, 85, 85, 88, 185, 186, 186, 208, 208, 211, 211, 211, 213, 218, 218, 238, 286, 286, 305], "ζ = 1/4*": [48, 48, 70, 74, 74, 92, 92, 95, 119, 166, 167, 167, 209, 209, 210, 211, 211, 214, 221, 221, 234, 288, 288, 302], "ζ = 3/8*": [56, 56, 63, 66, 66, 74, 74, 80, 157, 169, 172, 172, 209, 210, 210, 213, 213, 217, 217, 217, 225, 287, 287, 292], "ζ = 1/2": [57, 57, 57, 57, 57, 62, 62, 62, 171, 182, 182, 182, 208, 208, 208, 211, 211, 216, 216, 216, 218, 285, 285, 285]}}, "density_of_states": {"bin_width_cm-1": 20, "percent_of_modes": [0, 1, 5, 15, 12, 2, 2, 4, 8, 3, 28, 9, 0, 0, 10, 2]}, "mean_frequency_cm-1": 168, "mean_frequency_by_element_cm-1": {"Zn": 147, "Se": 164, "S": 263}, "debye_temperature_of_the_mean_frequency_K": 322, "widest_gap_cm-1": 41, "branch_groups": [{"branches": 21, "range_cm-1": [0, 243], "kinetic_energy_percent": {"Zn": 55, "Se": 43}}, {"branches": 3, "range_cm-1": [284, 308], "kinetic_energy_percent": {"S": 83, "Zn": 15}}], "zero_point_energy_meV_per_atom": 31.2, "vibrational_free_energy_meV_per_atom": {"50 K": 31, "100 K": 26, "200 K": 7, "298 K": -24, "600 K": -161, "1000 K": -401}, "vibrational_entropy_J_per_K_mol_atoms": {"50 K": 4.1, "100 K": 12.1, "200 K": 25.3, "298 K": 34.3, "600 K": 51.2, "1000 K": 63.8}, "isochoric_heat_capacity_J_per_K_mol_atoms": {"50 K": 7.6, "100 K": 15.6, "200 K": 21.7, "298 K": 23.4, "600 K": 24.5, "1000 K": 24.8}, "isochoric_specific_heat_at_298_K_J_per_g_K": 0.353, "mean_on_site_force_constant_N_per_m": {"Zn": 102, "Se": 146, "S": 140}, "rms_displacement_along_one_axis_at_298_K_Å": {"Zn": 0.109, "Se": 0.094, "S": 0.093}, "rms_displacement_along_one_axis_at_0_K_Å": {"Zn": 0.048, "Se": 0.041, "S": 0.05}}, "ground_state": {"method": "r²SCAN", "program": "dft", "energy_above_hull_meV_per_atom": 7, "magnetic_order": "none"}, "notes_on_the_results": {"notes": ["The zone's boundary is listed only where a wave doubles the cell. The softest mode there has 52% of its kinetic energy on Zn and 48% on Se."]}, "run_times": {"this_property": ["r²SCAN single point, 5 runs (8 atoms, 128 k-points): 9 to 30 s each on 4 vCPUs, summing to 97 s.", "r²SCAN single point, 24 runs: from 10 s (16 atoms, 4×4×4 k-mesh) to 36 s (32 atoms, 32 k-points) on 16 vCPUs (AMD EPYC), summing to 8.8 min.", "r²SCAN DFPT permittivity and Born charges with their ground state (8 atoms, 5×5×5 k-mesh, further k-points of its own for the field's response): 40 s on 4 vCPUs (Intel Xeon).", "phonopy, phonon spectrum and thermal properties from given force constants (8 atoms): 1 s on 4 vCPUs (Intel Xeon).", "phonopy, phonon density of states from given force constants (8 atoms): 2 s on 4 vCPUs (Intel Xeon).", "phonopy, phonon dispersion from given force constants (8 atoms): 2 s on 4 vCPUs (Intel Xeon).", "Together these used 2.5 vCPU-hours."]}}